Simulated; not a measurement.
{"formula": "GdAu2Si2", "space_group": "I4/mmm", "property": "surface energy and work function", "of": {"face": "(0 0 1)", "termination": "half a plane of Gd, with Si at 1.15 Å beneath it as cut"}, "method": {"name": "r²SCAN on a slab", "program": "dft", "known_error": "In our r²SCAN tests on four faces of Fe and Ni, work functions were 0.25 to 1.0 eV too low, and Fe's mean surface energy matched measurement; other magnets' are untested."}, "notes": ["The slab was started in the crystal's magnetic order, and no other was tried at the face.", "The surface stress is rough: in our test on one face of a metal, it went from 0.8 to 1.9 N/m with the mesh and the thickness.", "The moments are sizes, for each element's outermost atoms, however deep those lie. Each is within a sphere whose radius is about 0.4 of its atom's shortest bond, so a change in that bond at the face changes the value by that alone.", "The cut leaves half of one plane on each side, and a face that ends in a whole plane can have very different values.", "The cut breaks 22.0 Gd–Au (3.32 Å), 22.0 Gd–Si (3.23 Å) and 5.5 Si–Si (2.30 Å) bonds per nm², for the two new faces together.", "The slab is bare and stoichiometric. A learned potential (PET-OMat, with Tb for Gd) chose its cut and starting positions, from which r²SCAN relaxed it. A reconstruction may have been missed, and no other thickness was tried.", "The values leave out spin–orbit coupling.", "The remaining notes are on the crystal's structure and ground state.", "r²SCAN can choose the wrong magnetic order in a metal."], "structure": {"cell": {"a": 4.263, "c": 10.2}, "sites": [["Gd", "2a", 0, 0, 0], ["Au", "4d", 0, 0.5, 0.25], ["Si", "4e", 0, 0, 0.3872]], "relaxed_in": "r²SCAN", "starting_structure": "a measured one from the Crystallography Open Database", "slab": {"atoms": 30, "thickness_A": 15.3, "surface_cell": {"a": 4.26, "b": 8.53, "gamma": 90.0}}}, "values": {"surface_energy_J_per_m2": 1.52, "work_function_eV": 3.21, "tensile_surface_stress_averaged_over_directions_N_per_m": 1.2, "outer_atoms_move_out_from_slab_middle_A": {"Gd": -0.4}, "moment_within_spheres_of_topmost_atoms_μB": {"Gd": 7.11}, "their_moment_within_spheres_in_the_crystal_μB": {"Gd": 7.09}}, "ground_state": {"method": "r²SCAN", "program": "dft", "energy_above_hull_meV_per_atom": 0, "magnetic_order": "antiferromagnetic"}, "notes_on_the_results": {"notes": ["Another cut of this face gives 1.35 J/m², as the mean of its two sides."]}, "run_times": {"this_property": ["The learned potential PET-OMat, first guess at the structure, which DFT may not use (10 atoms): 8 s on 4 vCPUs (AMD EPYC).", "The learned potential PET-OMat, screening and relaxations of candidate slabs, 3 runs (at most 96 atoms): from 46 s (1 face) to 3.7 min (12 faces) on 16 vCPUs, summing to 5.5 min.", "r²SCAN relaxation in a fixed cell, 5 runs (spin-polarised, cell with vacuum): from 2.0 min (30 atoms, 45 k-points, 5 steps) to 4.3 min (40 atoms, 36 k-points, 6 steps) on 16 vCPUs (Intel Xeon), summing to 17 min.", "r²SCAN single point, 9 runs (spin-polarised): from 60 s (10 atoms, 1,183 k-points) to 5.8 min (20 atoms, 585 k-points) on 16 vCPUs, summing to 28 min.", "Together these used 14 vCPU-hours.", "These runs were for 5 cuts of its faces together."]}}